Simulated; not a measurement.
{"formula": "Sc2PuBr6", "space_group": "C2/m", "property": "relaxed structure and formation energy", "method": {"name": "r²SCAN+rVV10", "program": "dft", "known_error": "On compounds of Pa to Cm in our tests, with or without rVV10, it missed over 50 measured formation enthalpies by 0.07 to 0.08 eV per atom and 147 volumes by 2.2% on average."}, "notes": ["A learned potential took the relaxation's first steps, and DFT finished it. No distortion of lower symmetry was looked for, except any that an order of spins or orbitals brings, so the crystal may be unstable against one.", "The values with spin–orbit coupling rest on a further run, with no atom moved and the spins started along c. All the others leave it out. With Pa to Cm we haven't tested the coupling's effect on the formation energy against measurement, and it can differ much between functionals and between programs.", "The hull is built from a list of measured and predicted phases of these elements, in the same method. Most of those were relaxed by a learned potential and then loosely by DFT, which in a few left the potential's cell as it was.", "In our tests the cohesive energies of 22 transition metals missed by 0.4 eV per atom on average, and a compound carries its elements' errors in proportion.", "In our tests the cohesive energies of Th to Cm missed by up to 1 eV per atom.", "The density takes Pu's mass number as 244.", "A label such as Br1 counts that element's sites, in the structure's order.", "Our list of phases has no other structure of this formula, so none was compared.", "A partly filled 5f shell has several states in r²SCAN, and a calculation can end in one that is up to 0.1 eV per atom above the lowest, with another gap and another ranking of the magnetic orders.", "The moments on plutonium are the spins alone, without the orbital moment, which opposes the spin and is usually as large or larger. The real moments on plutonium, and their order, may be quite different, or they may vanish. With five 5f electrons plutonium's real moment is about 1 μB at most, and with six it is zero, so a larger spin here doesn't mean a larger real moment.", "Plutonium has no stable isotope, so this crystal is radioactive.", "Its gap is called direct or indirect in the zone of the magnetic cell, which is twice as large as the crystal's primitive cell and folds its bands. r²SCAN puts the filled 5f levels of plutonium too high and the empty ones too low, so the real gap may be much wider than r²SCAN's, as it was by 1.5 to 2 eV in our tests of three dioxides.", "r²SCAN+rVV10 can choose the wrong magnetic order, or give one to a crystal that really has none."], "caution": "Some of these results are doubtful; see the notes after them.", "values": {"formation_energy_eV_per_atom": -1.777, "energy_above_hull_meV_per_atom": 20, "cohesive_energy_eV_per_atom": 4.11, "band_gap_eV": 0.34, "gap_is_direct": false, "least_direct_gap_eV": 0.36, "density_g_per_cm3": 5.35, "volume_Å3_per_atom": 28.06, "magnetic_order": "antiferromagnetic", "kind_of_order_is_decided_in_this_method": false, "net_moment_μB_per_formula_unit": 0.0, "formation_energy_with_spin_orbit_eV_per_atom": -1.757, "band_gap_with_spin_orbit_eV": 0.37, "dimensions_of_bonding": 2, "is_polar": false, "nearest_neighbours_Å": {"Sc–Br": 2.69, "Pu–Br": 2.95}, "neighbours": {"Sc": "6 Br at 2.69 to 2.86 Å and 2 Pu at 3.51 Å [ScBr₆ octahedron, angles 82 to 110°]", "Pu": "6 Br (4 at 2.95 and 2 at 2.97 Å) and 4 Sc at 3.51 Å [PuBr₆ octahedron, angles 79 to 101°]", "Br1": "2 Sc at 2.73 Å and 1 Pu at 2.97 Å", "Br2": "3 Sc (2 at 2.75 and 1 at 2.86 Å)", "Br3": "1 Sc at 2.69 Å and 2 Pu at 2.95 Å"}, "shortest_distances_of_other_pairs_Å": {"Sc–Sc": 3.75, "Pu–Pu": 3.75}, "lowest_mixture_of_other_formulas": [{"formula": "Pu2Br5", "space_group": "P2_1/m", "share_of_atoms": 0.389, "formation_energy_eV_per_atom": -1.935, "structure_is_by_analogy": true}, {"formula": "ScBr2", "space_group": "R3m", "share_of_atoms": 0.333, "formation_energy_eV_per_atom": -1.782, "structure_is_from": "Alexandria"}, {"formula": "Sc2Br3", "space_group": "C2/m", "share_of_atoms": 0.278, "formation_energy_eV_per_atom": -1.622, "structure_is_from": "Alexandria"}], "energy_above_that_mixture_meV_per_atom": 20}, "structure": {"cell": {"a": 15.254, "b": 3.747, "c": 9.508, "beta": 111.67}, "sites": [["Sc", "4i", 0.3484, 0, 0.6948], ["Pu", "2a", 0, 0, 0], ["Br", "4i", 0.0263, 0, 0.3252], ["Br", "4i", 0.2929, 0, 0.3726], ["Br", "4i", 0.3457, 0, 0.9758]], "relaxed_in": "r²SCAN+rVV10", "before_relaxation": {"source": "a calculated one from the Alexandria database", "space_group": "C2/m", "cell": {"a": 15.669, "b": 3.826, "c": 10.528, "beta": 116.19}, "sites": [["Sc", "4i", 0.3466, 0, 0.6903], ["Pu", "2a", 0, 0, 0], ["Br", "4i", 0.0244, 0, 0.2975], ["Br", "4i", 0.2958, 0, 0.3935], ["Br", "4i", 0.3426, 0, 0.9435]]}}, "notes_on_the_results": {"notes": ["Through its 6 Br, Sc shares edges with 4 Sc and 2 Pu. Through its 6 Br, Pu shares edges with 4 Sc and 2 Pu.", "The strongest bonds, judged by their lengths, form layers, and the shortest contact between those is Br–Br at 3.64 Å.", "The formation energy is relative to hcp Sc (ferromagnetic in r²SCAN+rVV10, unlike the real metal; the moments lower that metal by about 40 meV per Sc atom), distorted δ-Pu (not its usual form, antiferromagnetic in r²SCAN+rVV10, unlike the real metal) and solid Br₂.", "The magnetic order is undecided, since the lowest states are too close to rank with confidence.", "The gap depends on the order: in r²SCAN+rVV10 and on the same k-points, another state, with a net moment of 8.0 μB per formula unit, has a gap that is 0.13 eV narrower.", "Spin–orbit coupling changes the gap by at most a third, and on average narrows the direct gaps by under a third of the least one, so the bands are taken not to be inverted by it."]}, "run_times": {"relaxation_and_ground_state": ["The learned potential PET-OMat, first guess at the structure, which DFT may not use (9 atoms): 9 s on 4 vCPUs (AMD EPYC).", "r²SCAN+rVV10 single point (9 atoms, 36 k-points, spin-polarised): 2.2 min on 4 vCPUs (Intel Xeon).", "r²SCAN+rVV10 single point, 27 runs (spin-polarised): from 10 s (9 atoms, 96 k-points, light settings) to 4.5 min (18 atoms, 48 k-points, light settings) on 16 vCPUs, summing to 29 min.", "r²SCAN+rVV10 relaxation, 5 runs (spin-polarised): from 52 s (9 atoms, 144 k-points, 2 steps) to 6.8 min (9 atoms, 81 k-points, 18 steps) on 16 vCPUs (Intel Xeon), summing to 12 min.", "r²SCAN+rVV10 single point with band energies, 3 runs (18 atoms, spin-polarised): from 51 s (40 k-points, bands at 10 k-points) to 94 s (90 k-points, bands at 50 k-points) on 16 vCPUs (Intel Xeon), summing to 3.9 min.", "r²SCAN+rVV10+SOC single point with band energies, 2 runs (18 atoms, 40 k-points): 9.1 min (bands at 10 k-points) and 33 min (with a search for the band edges over many further k-points) on 16 vCPUs (Intel Xeon).", "Together these used 23 vCPU-hours."]}}